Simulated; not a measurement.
{"formula": "Ca5Ag", "space_group": "C2/m", "property": "relaxed structure and formation energy", "method": {"name": "r²SCAN", "program": "dft", "known_error": "On alloys and other crystals with few anions or none in our tests, it missed measured formation enthalpies by 0.05 eV per atom and volumes by 1.5% on average. Its competing phases and elements may have used any of our builds. Put on one zero, their energies agreed within 0.13 meV per atom in nine of ten, but about one magnetic run in fifty ended in another state."}, "notes": ["A learned potential took the relaxation's first steps, and DFT finished it. No distortion of lower symmetry was looked for, except any that an order of spins or orbitals brings, so the crystal may be unstable against one.", "In our tests the cohesive energies of 22 transition metals missed by 0.4 eV per atom on average, and a compound carries its elements' errors in proportion.", "The states at the Fermi level are averaged over about 0.1 eV.", "A label such as Ca1 counts that element's sites, in the structure's order."], "structure": {"cell": {"a": 13.215, "b": 3.849, "c": 9.458, "beta": 112.09}, "sites": [["Ca", "2a", 0, 0, 0], ["Ca", "4i", 0.3272, 0, 0.2109], ["Ca", "4i", 0.3737, 0, 0.6278], ["Ag", "2c", 0, 0, 0.5]], "relaxed_in": "r²SCAN", "before_relaxation": {"source": "a calculated one from the Alexandria database", "space_group": "C2/m", "cell": {"a": 13.262, "b": 3.866, "c": 9.125, "beta": 110.86}, "sites": [["Ca", "2a", 0, 0, 0], ["Ca", "4i", 0.3285, 0, 0.2058], ["Ca", "4i", 0.369, 0, 0.6315], ["Ag", "2c", 0, 0, 0.5]]}}, "values": {"formation_energy_eV_per_atom": null, "cohesive_energy_eV_per_atom": 2.29, "band_gap_eV": 0.0, "states_at_fermi_level_per_eV_per_atom": 0.82, "unenhanced_sommerfeld_coefficient_mJ_per_K2_per_mol_of_atoms": 1.93, "density_g_per_cm3": 2.3, "volume_Å3_per_atom": 37.15, "magnetic_order": "antiferromagnetic", "kind_of_order_is_decided_in_this_method": true, "net_moment_μB_per_formula_unit": 0.0, "dimensions_of_bonding": 3, "is_polar": false, "nearest_neighbours_Å": {"Ca–Ag": 3.08, "Ca–Ca": 3.66}, "neighbours": {"Ca1": "12 Ca at 3.80 to 4.04 Å [cuboctahedron]", "Ca2": "2 Ag at 3.42 Å and 11 Ca at 3.66 to 4.20 Å", "Ca3": "2 Ag at 3.08 Å (77° apart) and 10 Ca at 3.66 to 4.02 Å [anticuboctahedron]", "Ag": "8 Ca (4 at 3.08 and 4 at 3.42 Å)"}, "shortest_distances_of_other_pairs_Å": {"Ag–Ag": 3.85}, "energy_above_hull_meV_per_atom": null}, "notes_on_the_results": {"notes": ["The energy above the hull has no value, since the competing phases weren't searched for spins that no one atom holds, which could lower them too. Nor were the elements, so the formation energy, which such spins could change by much of its size, has no value either. Another structure of this formula, one built by analogy with a form of Ca₅Ni, in space group Pnma, lies 46 meV per atom below the crystal's state without spin.", "The spin density's absolute value adds up to 1.71 μB per formula unit, and the moments within atomic spheres, without their signs, to 0.03. Before it's relaxed, this state lies 6.9 meV per atom below the one without spin. DFT often gives a metal weak moments that the real one lacks, so this one's may not be real."]}, "run_times": {"relaxation_and_ground_state": ["The learned potential PET-MAD, first guess at the structure, which DFT may not use (6 atoms): 13 s on 4 vCPUs (Intel Xeon).", "r²SCAN single point, 7 runs (6 atoms): from 10 s (144 k-points, light settings) to 88 s (144 k-points, spin-polarised, light settings) on 4 vCPUs, summing to 3.9 min.", "r²SCAN single point, 3 runs (12 atoms, spin-polarised, light settings): from 9 s (90 k-points) to 34 s (72 k-points) on 16 vCPUs, summing to 65 s.", "r²SCAN relaxation, 2 runs (6 atoms): 17 s (432 k-points, 5 steps) and 75 s (180 k-points, spin-polarised, 10 steps) on 16 vCPUs (Intel Xeon).", "r²SCAN single point, 19 runs: from 19 s (6 atoms, 80 k-points, light settings) to 13 min (6 atoms, 432 k-points, spin-polarised) on 4 vCPUs (Intel Xeon), summing to 39 min.", "r²SCAN relaxation (6 atoms, 432 k-points, spin-polarised, 5 steps): 22 min on 4 vCPUs (Intel Xeon).", "r²SCAN single point with band energies (6 atoms, 432 k-points, bands at 282 k-points, spin-polarised): 28 min on 4 vCPUs (Intel Xeon).", "Together these used 6.9 vCPU-hours."]}}